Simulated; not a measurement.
{"title": "HCl breaking the Si–O back bond of (*O)₃Si(OH), on amorphous SiO₂ with 1.4 free OH per nm², at site 1", "sort": "cleavage of a back bond", "process": "chemical etching, by neutral molecules or atoms in a vacuum, with no ions, light or solvent", "equation": "(*O)₃Si(OH) + HCl(g) → (*O)₂SiCl(OH) + *OH", "notation": "A star marks an atom that is bound to the rest of the solid, a dot a dangling bond, and (g) one molecule or atom in the gas.", "surface": "amorphous SiO₂ with 1.4 free OH per nm². The values are those of this slab's site 1 alone, and a glass's other sites can differ widely, even with the same formula.", "molecules": ["HCl, hydrogen chloride"], "series": [{"series": "A molecule breaks one of a surface atom's bonds (the proton's relay: none; the surface: amorphous SiO₂ with 1.4 free OH per nm²; the site: 1; the bond: to *O (a back bond); the atom's end groups: (OH); the atom's bonds to the solid: 3)", "what_changes": "the etchant", "here": "HCl"}, {"series": "A molecule breaks one of a surface atom's bonds (the etchant: HCl; the proton's relay: none; the surface: amorphous SiO₂ with 1.4 free OH per nm²; the site: 1; the bond: to *O (a back bond); the atom's bonds to the solid: 3)", "what_changes": "the atom's end groups", "here": "(OH)"}, {"series": "A molecule breaks one of a surface atom's bonds (the etchant: HCl; the proton's relay: none; the atom's end groups: (OH); the atom's bonds to the solid: 3; the kind of bond: one to the solid)", "what_changes": "the surface and its site, and where an atom has unlike bonds the one that breaks", "here": "amorphous SiO₂ with 1.4 free OH per nm²; site 1; (*O)₃Si(OH); bond to *O (a back bond)"}], "method": {"slab": "The slab was cut from a glass that the learned potential PET-MAD-S 1.6 quenched from the melt, and that r²SCAN+rVV10 relaxed to zero stress. Its lower part is held, and the cut bonds there are capped with H or OH. That potential chose which silanols to condense, and annealed the top, and r²SCAN+rVV10 then chose among several forms. For this record DFT relaxed all but the 34 held atoms of the slab's 95 (Si₂₉H₈O₅₈), in a periodic cell of 12.05 by 12.04 Å at 91° (1.45 nm²) that is 25 Å high. The cell's sides and the held atoms' places were set beforehand, with our DFT code, another plane-wave PAW code.", "dft": "Plane-wave PAW DFT in VASP 6.6.1, with a cutoff of 500 eV, the Γ point alone, Gaussian smearing of 0.01 eV and a dipole correction. Each gas is one molecule in a box, at the same cutoff. The PAW datasets are VASP's Cl_h, H_GW, O_GW_new and Si, whose projectors are applied in real space on slabs. Structures were converged on r²SCAN+rVV10's own forces, to 0.03 eV/Å unless a doubt says otherwise, by our optimiser, in which a learned potential only chooses the next point. A few later relaxations took BFGS steps instead. Each energy is then a single point from a fresh start, with its total moment held at a whole number. Where a closed shell on a slab had orbitals that polarise easily, or a narrow gap, a start with opposed moments was tried too, and a triplet if that won, if the gap was narrow or, in r²SCAN+rVV10, if one atom had filled and empty levels close together. A molecule with a small gap was tried at other total moments. Other methods began from r²SCAN+rVV10's moments, and on a slab kept an open shell's total. The lowest state is given, and that search can miss a lower one. The values in HSE06-D3(BJ), rev-vdW-DF2 and RPBE are such single points on r²SCAN+rVV10's structures, and not those methods' own minima or saddles. RPBE has no dispersion term, so can put a state that dispersion binds, as it does a large adsorbed molecule, far too high. Short launches in RPBE start each run, seed its spins, and print the charges of r²SCAN+rVV10's orbitals, which they then hold still. Their energies and forces, of which VASP can warn, aren't used. HSE06's exact exchange is on VASP's coarser grid (PRECFOCK = Fast), which by an estimate puts about 1% of such cases off by 0.02 to 0.05 eV, or over 10% of a small value.", "search": "Paths were searched with the potential PET-MAD (PET-MAD-S 1.6, learned from r²SCAN without spin), with D3(BJ) added. From 3 choices of reacting atoms it relaxed 179 poses with the bonds half made, tried to climb from 26 of them to saddles, and drove the bonds from 16 other starts, and found 32 paths, repeats included. 4 of the lowest paths were then tried in DFT. The record gives one that runs downhill from the gas if there is one, and otherwise the lowest, preferring those without side reactions. Each saddle has a negative curvature in DFT, and was followed down on both sides. A lower path, or another reaction altogether, may exist. Any barrier between the gas and the path's start wasn't searched for in DFT. Beside those counts, a second search from 40 new starts, with another learned potential, offered DFT two further paths. The lowest product was also sought by a second search, from new starts. DFT also relaxed an adsorbed form that an earlier search had met on this surface, for this step or another. That gave the adsorbed complex.", "zero_point_terms": "They are harmonic, from the vibrations of 9 atoms at and around the reacting bonds, with all the others held. DFT's are from central differences of 0.03 Å, which soften the turning of an X–H, so that a free H₂'s or HF's reads up to about 200i cm⁻¹. "}, "known_errors": ["Where 17 saddles from the same search were set against experiments, mostly for small molecules on silicon and metals, r²SCAN+rVV10's energy from the gas was off by 0.38 eV on average (70% of their mean size), and too low in 16. Against seven measured activation energies of eliminations from silanes, halodisilanes and germanes in the gas, r²SCAN+rVV10 with zero-point terms was off by 0.18 eV on average (8%), and missed our mark on the changes between like reactions (0.28 eV off, or about 100% of their mean size). On those molecules ωB97M-V (7%) and CCSD(T) (5%) met our marks. The highest step of one atom's removal didn't predict the measured activation energies of eight whole etches of Si and SiO₂, and missed our mark. Three of those, all by halogens or their atoms, had a stage for which no path to a stable product was found, and the other five were off by 0.8 eV on average (about 80%). These checks, and any counts of repeated searches, are from calculations in our DFT code, another code. The quickest 26 of 28 steps that were searched afresh in both codes had the same sort of outcome, though in one a search found only a part of the path. Their r²SCAN+rVV10 barriers and other energies differed by a mean 0.018 eV (under 2%), and by at most 0.05 eV but for two reaction energies (0.13 and 0.28 eV), whose searches probably found different products. The other 2 weren't compared.", "In a random 44 steps with a whole barrier, a harder search from another seed moved that by a mean 0.04 eV (3%), and lowered no highest saddle by over 0.05 eV, but in two it found only a barrier 0.3 or 0.5 eV (5 or 48%) higher. Of eight with a partial or stray path, it lowered one by 1.05 eV (75% of those barriers' mean). Of 11 with no barrier, it gave a saddle in one. ", "Energies are electronic ones, extrapolated to no smearing, with no zero-point, thermal or entropy terms and no spin–orbit coupling. They hold for this slab and coverage, and the slab's size wasn't varied for this case."], "doubts": ["This is one patch of 1.5 nm² of one glass, whose sites differ from each other and from other patches'. It has strained small rings, and hollows about 5 Å deep. Its two silanols are a vicinal pair, with no hydrogen bond. One top Si is strongly flattened, and may be unusually reactive."], "reacting_bonds": {"mechanism_searched": "The reacting Si atom gains Cl, and the O atom from which it parts gains H.", "site_and_mechanism": "directly", "bonds_to_form": ["Si79–Cl96", "O80–H97"], "bonds_to_break": ["Cl96–H97", "Si79–O80"]}, "outcome": "One saddle was found on the path.", "values": [{"quantity": "barrier", "definition": "The energy of the saddle less that of the adsorbed complex. The path itself starts 0.16 eV above the latter, and no barrier between those two was calculated.", "eV": {"r²SCAN+rVV10": 0.91, "HSE06-D3(BJ)": 0.94, "rev-vdW-DF2": 0.94, "RPBE": 0.75}, "agreement": "The slab's 3 methods with dispersion span 0.03 eV, or 3% of r²SCAN+rVV10's value.", "zero_point_term_to_add_eV": {"r²SCAN+rVV10": 0.01}}, {"quantity": "saddle's energy from the gas", "definition": "The energy of the saddle less that of the reactants apart. It's negative where the saddle lies below the gas's level.", "eV": {"r²SCAN+rVV10": 0.42, "HSE06-D3(BJ)": 0.45, "rev-vdW-DF2": 0.47, "RPBE": 0.89}, "agreement": "The slab's 3 methods with dispersion agree on the sign, and span 0.05 eV, or 12% of r²SCAN+rVV10's value. RPBE, without dispersion, has the same sign as r²SCAN+rVV10.", "zero_point_term_to_add_eV": {"r²SCAN+rVV10": 0.07}}, {"quantity": "reverse barrier", "definition": "The energy of the saddle less that of the path's end.", "eV": {"r²SCAN+rVV10": 1.87, "HSE06-D3(BJ)": 1.92, "rev-vdW-DF2": 1.64, "RPBE": 1.44}, "agreement": "The slab's 3 methods with dispersion span 0.28 eV, or 15% of r²SCAN+rVV10's value.", "zero_point_term_to_add_eV": {"r²SCAN+rVV10": -0.08}}, {"quantity": "largest rise", "definition": "Each method's own largest rise from one state to a later one, between the reactants and the products, among the states that it calculated. In r²SCAN+rVV10 it's from the adsorbed complex to the saddle.", "eV": {"r²SCAN+rVV10": 0.91, "HSE06-D3(BJ)": 0.94, "rev-vdW-DF2": 0.94, "RPBE": 0.89}, "agreement": "The slab's 3 methods with dispersion span 0.03 eV, or 3% of r²SCAN+rVV10's value.", "zero_point_term_to_add_eV": {"r²SCAN+rVV10": 0.01}}, {"quantity": "adsorption energy", "definition": "The energy of the adsorbed complex less that of the reactants apart. It's negative where the gas binds, before it reacts. Only places near the reacting sites were searched.", "eV": {"r²SCAN+rVV10": -0.5, "HSE06-D3(BJ)": -0.49, "rev-vdW-DF2": -0.47, "RPBE": 0.14}, "agreement": "The slab's 3 methods with dispersion agree on the sign, and span 0.03 eV, or 6% of r²SCAN+rVV10's value. RPBE, without dispersion, has the opposite sign to r²SCAN+rVV10.", "zero_point_term_to_add_eV": {"r²SCAN+rVV10": 0.06}}, {"quantity": "reaction energy", "definition": "The energy of the path's end less that of the reactants apart. It's negative where the step releases energy. The product is the minimum in which this path ends, and may not be the lowest.", "eV": {"r²SCAN+rVV10": -1.45, "HSE06-D3(BJ)": -1.47, "rev-vdW-DF2": -1.17, "RPBE": -0.55}, "agreement": "The slab's 3 methods with dispersion agree on the sign, and span 0.30 eV, or 21% of r²SCAN+rVV10's value. RPBE, without dispersion, has the same sign as r²SCAN+rVV10.", "zero_point_term_to_add_eV": {"r²SCAN+rVV10": 0.15}}, {"quantity": "reaction energy to the lowest product found", "definition": "The same equation's energy, to the lowest product found, which was built from another form of it by exchanging the places of unlike groups on one or two atoms, and relaxed by DFT. No path to that product was calculated. This case's series take this value. Its route or site: directly. In it Si79 is bonded to O70, O94, O68 and Cl96; O80 is bonded to H97 and Si75; Cl96 is bonded to Si79; H97 is bonded to O80.", "eV": {"r²SCAN+rVV10": -1.66, "HSE06-D3(BJ)": -1.71, "rev-vdW-DF2": -1.4, "RPBE": -0.93}, "agreement": "The slab's 3 methods with dispersion agree on the sign, and span 0.31 eV, or 19% of r²SCAN+rVV10's value. RPBE, without dispersion, has the same sign as r²SCAN+rVV10."}], "rate_constants": {"about": "log₁₀ of rates in s⁻¹ over one saddle at one site, by harmonic transition-state theory. Each takes its method's energies, and r²SCAN+rVV10's quantum vibrations of the atoms that the zero-point terms cover, with those under 50 cm⁻¹ raised to that. The spread is that of the methods with dispersion. It isn't the whole error, since tunnelling, other paths, anharmonic motion and the other atoms' entropy are left out. None is given where a barrier is too low for the theory, or from a molecule that the method binds by under 3kT. They haven't been checked against measurements, and aren't rates of growth or etching.", "tables": [{"of": "From the gas over the saddle. It's for a free site and an ideal gas at 1 Torr, and holds while adsorbed molecules mostly desorb again. None is given where they would mostly fill the site.", "rates": [{"celsius": 25, "log10_per_second": {"r²SCAN+rVV10": -5.7, "HSE06-D3(BJ)": -6.3, "rev-vdW-DF2": -6.5, "RPBE": -13.7}, "spread_in_decades": 0.8}, {"celsius": 250, "log10_per_second": {"r²SCAN+rVV10": -2.2, "HSE06-D3(BJ)": -2.6, "rev-vdW-DF2": -2.7, "RPBE": -6.8}, "spread_in_decades": 0.5}, {"celsius": 600, "log10_per_second": {"r²SCAN+rVV10": -0.3, "HSE06-D3(BJ)": -0.5, "rev-vdW-DF2": -0.6, "RPBE": -3.0}, "spread_in_decades": 0.3}]}, {"of": "From the adsorbed complex over the saddle. The molecule can desorb instead, so this doesn't rank gases by how readily they react. ", "rates": [{"celsius": 25, "log10_per_second": {"r²SCAN+rVV10": -3.2, "HSE06-D3(BJ)": -3.6, "rev-vdW-DF2": -3.6, "RPBE": null}, "spread_in_decades": 0.4}, {"celsius": 250, "log10_per_second": {"r²SCAN+rVV10": 3.6, "HSE06-D3(BJ)": 3.4, "rev-vdW-DF2": 3.4, "RPBE": null}, "spread_in_decades": 0.2}, {"celsius": 600, "log10_per_second": {"r²SCAN+rVV10": 7.2, "HSE06-D3(BJ)": 7.1, "rev-vdW-DF2": 7.1, "RPBE": null}, "spread_in_decades": 0.1}]}, {"of": "Backwards from the path's end over the saddle.", "rates": [{"celsius": 25, "log10_per_second": {"r²SCAN+rVV10": -17.8, "HSE06-D3(BJ)": -18.6, "rev-vdW-DF2": -13.8, "RPBE": -10.5}, "spread_in_decades": 4.8}, {"celsius": 250, "log10_per_second": {"r²SCAN+rVV10": -4.7, "HSE06-D3(BJ)": -5.2, "rev-vdW-DF2": -2.5, "RPBE": -0.6}, "spread_in_decades": 2.7}, {"celsius": 600, "log10_per_second": {"r²SCAN+rVV10": 2.2, "HSE06-D3(BJ)": 1.9, "rev-vdW-DF2": 3.6, "RPBE": 4.7}, "spread_in_decades": 1.7}]}]}, "states": {"about": "All of these are r²SCAN+rVV10's, unless a key names another method. An atom's number is its place in the cell, and a bonded neighbour is any atom within about 1.3 times the sum of the covalent radii, which at a saddle can be a mere contact. Energies count from the surface before the step, with any arriving gas far away. An imaginary wavenumber is from DFT's curvature along a direction that the optimiser's model gave, so its size is roughly a lower limit. Stiff vibrations are the harmonic ones above 1300 cm⁻¹, of the atoms around the reacting bonds alone. A slab's gap and edges are those of the whole thin slab at its k-points, surface states and underside included, so they aren't the material's own. Where a molecule has no bound empty level, its LUMO is a state of its box. The dipole is the whole cell's, and is positive where its positive end is on top. Bader's charges are from VASP's smooth valence density, in basins that critic2 found, and in tests lay up to 0.23 e from those of our DFT code (about 6% of Si's, and 10% of H's). ", "in_order": [{"state": "the surface before the step", "is": "a minimum", "lengths_Å": {"Si79–O80": 1.66}, "stiff_vibrations_per_cm": [3847], "bonded_neighbours_Å": {"Si79": "O94 1.62, O70 1.63, O68 1.65, O80 1.66", "O80": "Si79 1.66, Si75 1.66"}, "bader_charges_e": {"Si79": 3.23, "O80": -1.61}, "gap_eV": {"r²SCAN+rVV10": 5.79, "HSE06-D3(BJ)": 6.9}, "band_edges_from_the_vacuum_eV": {"r²SCAN+rVV10": {"highest_filled": -8.0, "lowest_empty": -2.21}, "HSE06-D3(BJ)": {"highest_filled": -8.95, "lowest_empty": -2.05}}, "dipole_e_Å": -0.42, "angles_deg": {"Si79–O80–Si75": 124}}, {"state": "the arriving gas", "is": "a molecule of HCl", "lengths_Å": {"Cl96–H97": 1.28}, "stiff_vibrations_per_cm": [2979], "bonded_neighbours_Å": {"Cl96": "H97 1.28", "H97": "Cl96 1.28"}, "bader_charges_e": {"Cl96": -0.3, "H97": 0.3}, "homo_lumo_gap_eV": {"r²SCAN+rVV10": 7.79, "HSE06-D3(BJ)": 8.3}}, {"state": "the adsorbed complex", "is": "a minimum off the path, the lowest that was found with the gas whole, which may lie at another site", "energy_eV": -0.5, "lengths_Å": {"Cl96–H97": 1.33, "H97–O65": 1.62, "Cl96–H95": 2.29}, "stiff_vibrations_per_cm": [2235, 3670], "bonded_neighbours_Å": {"O65": "Si47 1.60, Si71 1.76", "H95": "O94 0.97", "Cl96": "H97 1.33", "H97": "Cl96 1.33"}, "bader_charges_e": {"O65": -1.59, "H95": 0.69, "Cl96": -0.46, "H97": 0.43, "sum over the atoms from the gas": -0.03}, "gap_eV": {"r²SCAN+rVV10": 5.7, "HSE06-D3(BJ)": 6.83}, "dipole_e_Å": -0.77, "other_bonds_since_the_reactants": "O50–Si71 formed"}, {"state": "the path's start", "is": "a minimum", "energy_eV": -0.34, "lengths_Å": {"Si79–Cl96": 3.93, "O80–H97": 2.0, "Cl96–H97": 1.3, "Si79–O80": 1.68}}, {"state": "the saddle", "is": "a saddle", "energy_eV": 0.42, "lengths_Å": {"Si79–Cl96": 2.83, "O80–H97": 1.06, "Cl96–H97": 1.73, "Si79–O80": 1.87}, "angles_deg": {"H97–Cl96–Si79": 53, "O80–Si79–Cl96": 65, "Cl96–H97–O80": 144, "Si79–O80–H97": 97}, "stiff_vibrations_per_cm": [2219, 3832], "bonded_neighbours_Å": {"Si79": "O94 1.61, O70 1.62, O68 1.65, O80 1.87", "O80": "H97 1.06, Si75 1.71, Si79 1.87", "Cl96": "none", "H97": "O80 1.06"}, "bader_charges_e": {"Si79": 3.18, "O80": -1.54, "Cl96": -0.69, "H97": 0.64, "sum over the atoms from the gas": -0.06}, "gap_eV": {"r²SCAN+rVV10": 5.01, "HSE06-D3(BJ)": 5.85}, "dipole_e_Å": -0.63}, {"state": "the path's end", "is": "a minimum", "energy_eV": -1.45, "lengths_Å": {"Si79–Cl96": 2.08, "O80–H97": 0.96, "Cl96–H97": 3.16, "Si79–O80": 3.33}, "stiff_vibrations_per_cm": [3579, 3841], "bonded_neighbours_Å": {"Si79": "O70 1.60, O94 1.61, O68 1.63, Cl96 2.08", "O80": "H97 0.96, Si75 1.63", "Cl96": "Si79 2.08", "H97": "O80 0.96"}, "bader_charges_e": {"Si79": 3.16, "O80": -1.44, "Cl96": -0.77, "H97": 0.65, "sum over the atoms from the gas": -0.12}, "gap_eV": {"r²SCAN+rVV10": 6.03, "HSE06-D3(BJ)": 7.13}, "dipole_e_Å": -0.39}]}, "structures": {"about": "Positions in Å of the reacting groups and the atoms that hold them, with the vacuum along +z. The minima and saddles are r²SCAN+rVV10's. The slab is periodic in its plane, so two bonded atoms may be printed a cell apart.", "the path's start": "O68 11.74 6.10 13.32; O70 9.83 6.07 15.11; Si75 13.23 8.58 14.40; Si79 11.42 6.31 14.92; O80 12.09 7.79 15.35; O94 12.23 5.25 15.84; Cl96 9.43 9.22 16.66; H97 10.54 8.76 16.16", "the saddle": "O68 11.80 6.20 13.49; O70 9.82 5.72 14.99; Si75 13.37 8.65 14.39; Si79 11.33 6.30 15.06; O80 12.34 7.82 15.47; O94 12.16 5.38 16.09; Cl96 9.97 8.23 16.63; H97 11.60 8.32 16.04", "the path's end": "O68 11.56 6.12 13.26; O70 9.57 5.14 14.80; Si75 13.41 8.75 14.63; Si79 10.80 6.16 14.71; O80 12.88 8.35 16.13; O94 11.80 5.86 15.93; Cl96 9.95 8.05 14.92; H97 12.41 9.01 16.64"}, "run_times": ["search for the lowest product with the learned potential PET-MAD and D3(BJ) (97 atoms): 429 s on 16 vCPUs (AMD EPYC).", "search for the step's paths with the learned potential PET-MAD and D3(BJ) (97 atoms): 2,646 s on 16 vCPUs (AMD EPYC).", "starts for a second search with the learned potential PET-MAD and D3(BJ) (97 atoms): 359 s on 8 vCPUs (AMD EPYC).", "searches for saddles and their ends with a learned potential, and not DFT (97 atoms): 77 s on one shared H100.", "single points on a second search's paths with the learned potential PET-MAD and D3(BJ) (97 atoms): 130 s on 4 vCPUs (AMD EPYC).", "first guesses at the step's saddles with the learned potential PET-MAD and D3(BJ) (97 atoms): 208 s on 16 vCPUs (Intel Xeon).", "relaxations with a learned potential, and not DFT (97 atoms): 54 s on one shared H100.", "checks of the proposed structures with the learned potential PET-MAD and D3(BJ) (97 atoms): 21 s on 8 vCPUs (AMD EPYC).", "single points of a molecule or a capped cluster in HSE06-D3(BJ), ωB97M-V, r²SCAN+rVV10, in a triple-zeta basis, in PySCF (30 atoms): 306 s on 16 vCPUs (Intel Xeon).", "single points of a molecule or a capped cluster in HSE06-D3(BJ), ωB97M-V, r²SCAN+rVV10, in a triple-zeta basis, in PySCF (2 atoms): 6 s on 8 vCPUs (AMD EPYC)."]}